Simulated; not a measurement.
{"formula": "SrBiMnFeO6", "space_group": "R3", "property": "magnetocrystalline anisotropy and orbital moments", "method": {"name": "r²SCAN with spin–orbit coupling, in the projected form, by second variation, without the spins' canting", "program": "dft", "known_error": "On insulators with first-row d³ or high-spin d⁵ ions in our tests, it missed the measured anisotropy by up to 0.35 meV per magnetic atom. On eight of those in the DFT code, second variation missed by up to 0.13 meV, which was half of that crystal's measured value, and gave the wrong sign for one with a tiny anisotropy. r²SCAN has no unique form for spins that can tilt. On 60 random magnets with small cells, in the DFT code but with older PAW data and coarser k-meshes, the spin–orbit part in its multicollinear form, which we trust less, differed from the projected form's by a median of 21%, and had the other sign for 6."}, "notes": ["With so heavy an element, second variation can be a third off a self-consistent result.", "The anisotropy is for 0 K, and includes the dipolar energy. We haven't tested the orbital moments against measurements.", "An element's sites are numbered as they come in the structure.", "The remaining notes are on the crystal's structure and ground state.", "In our tests on oxides, the gap in r²SCAN with a U missed measured ones by 0.5 eV on average, and was about as often too wide as too narrow.", "r²SCAN+U can choose the wrong magnetic order, or give one to a crystal that really has none."], "caution": "Some of these results are doubtful; see the notes after them.", "structure": {"cell": {"a": 5.507, "c": 13.349}, "sites": [["Sr", "3a", 0, 0, 0], ["Bi", "3a", 0, 0, 0.4788], ["Mn", "3a", 0, 0, 0.2518], ["Fe", "3a", 0, 0, 0.7533], ["O", "9b", 0.0214, 0.554, 1.0109], ["O", "9b", 0.1139, 0.3425, 0.8399]], "relaxed_in": "r²SCAN+U (U = 1.7 eV on Mn and 2.5 eV on Fe)", "starting_structure": "a calculated one from the Materials Project"}, "values": {"anisotropy_constant_MJ_per_m3": -0.058, "anisotropy_energy_meV_per_magnetic_atom": -0.021, "easy_plane_at_right_angles_to": "c", "direction_is_clear_of_the_known_error": false, "spin_magnetisation_T": 0.8, "orbital_moments_μB": {"spins along c": {"Bi": -0.004, "Mn": -0.014, "Fe": 0.014}, "spins along a": {"Bi": -0.005, "Mn": -0.016, "Fe": 0.016}}}, "ground_state": {"method": "r²SCAN+U", "program": "dft", "energy_above_hull_meV_per_atom": 8, "magnetic_order": "ferromagnetic"}, "notes_on_the_results": {"notes": ["Spin–orbit coupling is added to the collinear state by second variation. In r²SCAN the spin moments within atomic spheres are Mn 2.67, Fe 3.82, O1 0.12, O2 0.13 μB. This calculation leaves out the U, so its moments and gap differ from the ground state's. The magnetic atoms are taken to be those of Mn and Fe. Without spin–orbit coupling, and on a rough k-mesh, the gap is about 1.2 eV.", "The spins come out lying in the plane at right angles to c. Along c they cost 0.0210 meV per magnetic atom more, so K = −0.058 MJ/m³, to within about 0.024 from the k-points and their smearing. K is less than semilocal functionals usually miss by in an insulator, so which direction is easier isn't settled.", "In meV per magnetic atom, the energy along a less that along c is made of −0.0197 from spin–orbit coupling in second variation and −0.0013 from the dipolar fields between the atoms (without a sample's shape). Half the change in each element's spin–orbit energy is Sr +0.0004, Bi +0.0103, Mn −0.0064, Fe −0.0263, O +0.0051. That splits what two elements cause together equally between them, and would add up to the first part if second order were exact.", "Orbital moments are means over a site's atoms, projected on orthogonalised (Löwdin) atomic orbitals, in second variation, and positive where parallel to the atom's spin.", "The anisotropy field 2|K|/M would be 0.181 T, but no field, magnetic hardness or energy product is given as a value, since K's sign isn't settled.", "The dipolar part is summed over the spin density of the run without spin–orbit coupling. It leaves out each atom's field on itself, taking an atom to be all the points that lie nearest to it. With touching spheres as the atoms, it would be +0.0001 meV per magnetic atom, in place of −0.0013.", "In its projected form, r²SCAN sees the spin density only along the direction that is being tested, so a tilt of the spins away from that direction has no exchange field. Symmetry lets the spins cant when they lie along some of these directions. The projected form leaves out the energy of that canting, which can exceed the whole anisotropy, and reverse its sign. Second variation in the multicollinear form, which includes canting but can also give an ion a false anisotropy, above all one of spin ½, would make the whole energy along a less that along c −0.048 meV per magnetic atom, in place of −0.021.", "The finest k-mesh has 640 points, with a smearing of 0.05 eV. The directions are compared by their free energies at that smearing. The PAW data and the cutoff, of 594 eV, are the defaults of the DFT code."]}, "run_times": {"this_property": ["r²SCAN single point (10 atoms, 80 k-points, spin-polarised): 11 s on 4 vCPUs (Intel Xeon).", "NumPy and SciPy, dipolar sum over the spin density: 4 s on 4 vCPUs (Intel Xeon).", "r²SCAN single point with force-theorem magnetic anisotropy, continued from the converged state, 2 runs (10 atoms, 80 k-points, 640-point k-mesh for the non-self-consistent bands, spin-polarised): 1.7 to 2.4 min each on 4 vCPUs (Intel Xeon).", "Together these used 17 vCPU-minutes."]}}